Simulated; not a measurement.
{"formula": "KCa2BiCl8", "space_group": "P2/m", "property": "electric field gradients and quadrupole couplings", "method": {"name": "r²SCAN+rVV10", "program": "dft", "known_error": "In our tests on 74 crystals, 83 quadrupole couplings of various elements lay typically 10% from the measured ones, and within 25% four times in five, though small ones can be far off."}, "notes": ["The gradients are for atoms at rest. Vzz is the tensor's principal value of largest size. A coupling is the size of eQVzz/h, for the isotope's tabulated quadrupole moment Q (Stone, IAEA, INDC(NDS)-0833, 2021, and for Bi arXiv:2503.19488). A site's number counts its element's sites in the structure's order. The gradients are calculated with harder PAW data than usual, which can change the gradients at elements other than Bi by about a tenth.", "Spin–orbit coupling is left out, which can move the gradients at and beside Bi. In our tests it moved some heavy elements' by next to nothing, and Bi's in Bi₂Se₃ by over half.", "The remaining notes are on the crystal's structure and ground state.", "Without spin–orbit coupling, the gap in r²SCAN+rVV10 of a compound of Pb, Bi or Po can be far wider than the real one, as it is in PbTe and Bi₂Te₃.", "With spin–orbit coupling a gap in r²SCAN+rVV10 is usually too narrow, so it needn't be nearer the real one than the gap without."], "caution": "Some of these results are doubtful; see the notes after them.", "structure": {"cell": {"a": 6.286, "b": 8.515, "c": 6.554, "beta": 90.15}, "sites": [["K", "1a", 0, 0, 0], ["Ca", "2l", 0.5, 0.2444, 0.5], ["Bi", "1b", 0, 0.5, 0], ["Cl", "2m", 0.2673, 0, 0.6308], ["Cl", "2n", 0.2564, 0.5, 0.6554], ["Cl", "4o", 0.2544, 0.2753, 0.1577]], "relaxed_in": "r²SCAN+rVV10", "starting_structure": "a calculated one from the Alexandria database"}, "values": {"sites": {"K": {"Vzz_1e21_V_per_m2": 1.08, "asymmetry": 0.99, "isotope": "39K", "quadrupole_coupling_size_MHz": 1.58, "highest_NQR_line_MHz": 0.91}, "Ca": {"Vzz_1e21_V_per_m2": 1.11, "asymmetry": 0.91, "isotope": "43Ca", "quadrupole_coupling_size_MHz": 1.09, "highest_NQR_line_MHz": 0.213}, "Bi": {"Vzz_1e21_V_per_m2": 14.7, "asymmetry": 0.24, "Vzz_axis": "towards a neighbouring Cl", "isotope": "209Bi", "quadrupole_coupling_size_MHz": 150, "highest_NQR_line_MHz": 24.9}, "Cl1": {"Vzz_1e21_V_per_m2": 3.48, "asymmetry": 0.54, "isotope": "35Cl", "quadrupole_coupling_size_MHz": 6.88, "highest_NQR_line_MHz": 3.61}, "Cl2": {"Vzz_1e21_V_per_m2": 9.72, "asymmetry": 0.71, "isotope": "35Cl", "quadrupole_coupling_size_MHz": 19.2, "highest_NQR_line_MHz": 10.4}, "Cl3": {"Vzz_1e21_V_per_m2": 10.4, "asymmetry": 0.28, "isotope": "35Cl", "quadrupole_coupling_size_MHz": 20.6, "highest_NQR_line_MHz": 10.4}}}, "ground_state": {"method": "r²SCAN+rVV10", "program": "dft", "energy_above_hull_meV_per_atom": 52, "magnetic_order": "none"}, "notes_on_the_results": {"notes": ["By Löwdin's projections, Bi's p orbital along the axis of Vzz holds 0.57 electrons, and the two across it 0.60 each on average. These counts move charge from anions to cations, so they compare only between sites with like neighbours, and to about 0.03 electron. In our tests an imbalance of under 0.2 electron followed the gradient poorly.", "Where the asymmetry is near 1, Vzz's sign and axis say little."]}, "run_times": {"this_property": ["r²SCAN+rVV10 single point with electric field gradients (12 atoms, 108 k-points, 800 eV cutoff): 25 s on 16 vCPUs (Intel Xeon).", "r²SCAN+rVV10 single point (12 atoms, 108 k-points): 15 s on 16 vCPUs (Intel Xeon).", "Together these used 11 vCPU-minutes."]}}